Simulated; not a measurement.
{"formula": "SnO", "space_group": "Pmn2_1", "property": "point defect", "of": {"defect": "In on Sn's site"}, "method": {"name": "DD-RSH-CAM supercell at one k-point, with the atoms held where r²SCAN+rVV10 left them after a search in PBEsol, and corrected for its size", "program": "VASP 6.6.1, with our DFT code for the band gap and the permittivities, and pydefect 0.10.1 for the correction", "known_error": "Seventeen donors' levels were 0.19 eV from measured ones on average, but the six deeper than 0.1 eV were 0.4 off and the worst 1.7."}, "notes": ["Charges from +1 to −1 were calculated, in a supercell of 48 atoms whose images lie 9.9 Å apart. There, at one mean-value k-point, away from Γ, VASP relaxed nine defect structures with PBEsol, and then, with r²SCAN+rVV10, the best at each charge that the defect held. A relaxation stops, often at its first step in the second functional, once it is predicted to gain under 4 meV more in the first or 8 meV in the second, and that gain is counted. One that runs out of steps may have up to 50 meV left. The size correction (after Kumagai and Oba) uses a static permittivity of 9.5 to 13.9 by axis.", "VASP then ran DD-RSH-CAM on four of the defect's structures and on the perfect cell, with the atoms held. Those are the states that were stable in r²SCAN or might become so, and the hybrid hasn't tested any other charge. The valence-band top is the perfect cell's highest level, moved by r²SCAN's step from its k-point to the true top, and the gap of 2.4 eV is DD-RSH-CAM's by our DFT code. These values leave out spin–orbit coupling, which narrows the ground state's gap by 0.08 eV. DD-RSH-CAM's share of exact exchange falls from 100% at short range to 16% at long range, which is the inverse of the crystal's electronic permittivity, and is half way between at 0.4 Å.", "Only the nearest neighbours are listed, so longer bonds may be left out.", "In our tests on nine oxides of Zn, Cd or main-group metals, DD-RSH-CAM's gap was always wider than the measured one, by 0.7 eV on average. So this gap may be too wide, and levels may lie nearer one edge or both than is given.", "The remaining notes are on the crystal's structure and ground state.", "A real form can lie above another if it is made at high pressure or temperature. DFT can also misrank two forms, as r²SCAN puts rutile above anatase, and hcp Co above bcc.", "The gap in r²SCAN+rVV10 is typically 20 to 30% too narrow, by our tests."], "caution": "The crystal's structure or ground state is in some doubt; see the notes after the results.", "values": {"host_band_gap_eV": 2.41, "stable_charges": [1, 0, -1], "transition_levels": [{"charges": "+1/0", "above_valence_band_eV": 0.44, "below_conduction_band_eV": 1.97}, {"charges": "0/-1", "above_valence_band_eV": 1.13, "below_conduction_band_eV": 1.29}]}, "structure": {"cell": {"a": 3.303, "b": 5.757, "c": 4.001}, "sites": [["Sn", "2a", 0, 0.2295, 0], ["O", "2a", 0, 0.8936, 0.2156]], "relaxed_in": "r²SCAN+rVV10", "starting_structure": "a calculated one from the Materials Project"}, "ground_state": {"method": "r²SCAN+rVV10", "program": "our DFT code", "energy_above_hull_meV_per_atom": 130, "magnetic_order": "none"}, "notes_on_the_results": {"notes": ["As the Fermi level rises through the gap, the defect's charge goes from +1 to 0, then −1. (+1/0) lies 0.44 eV above the valence-band top and 1.97 eV below the conduction-band bottom. (0/−1) lies 1.13 eV above the valence-band top and 1.29 eV below the conduction-band bottom.", "Counting from the valence-band top, the study from r²SCAN+rVV10's energies, in HSE06's gap of 2.1 eV, has (+1/0) unsettled at 0.12 eV; (0/−1) at 0.92 eV. That puts (0/−1) 1.16 eV below HSE06's conduction-band bottom. That study's energy at a charge of 0 isn't plain r²SCAN's, whose self-interaction tends to spread a carrier. The trapped hole's energy is taken from its orbital, as calculated in the same structure without that carrier. Not all of that study's levels are settled.", "At a charge of −1, it has 3 O at 2.31 Å, where Sn had 3 O at 2.12 Å. At a charge of 0, with one unpaired electron and 45% of the atoms' spin on one In, it has 3 O at 2.16 Å, where Sn had 3 O at 2.12 Å. At a charge of +1, it has 3 O at 2.10 to 2.15 Å, where Sn had 3 O at 2.12 Å, and lies 0.7 Å off the site.", "With self-interaction taken out, the study in r²SCAN traps a hole 0.92 eV from the valence-band top, at a charge of 0. Methods can differ by half an eV or more on such a carrier, even on one structure.", "The remaining notes are on the crystal's structure and ground state.", "Another structure of this formula, a measured one (COD 1100021) in space group P4/nmm, lies 91 meV per atom below the crystal."]}, "run_times": {"this_property": ["Our DFT code, r²SCAN DFPT permittivity and Born charges with their ground state (4 atoms, 180 k-points, further k-points of its own for the field's response): 14 s on 4 vCPUs (AMD EPYC).", "Our DFT code, RPA@r²SCAN dielectric matrix at one q-point with its ground state (4 atoms, 8 k-points, 683 empty bands, 150 eV screening cutoff): 20 s on 4 vCPUs (Intel Xeon).", "Our DFT code, DD-RSH-CAM single point (4 atoms, 120 k-points): 15 s on 16 vCPUs (AMD EPYC).", "Our DFT code, DD-RSH-CAM's screened stand-in single point with band energies (4 atoms, 120 k-points, bands at 5 k-points): 33 s on 16 vCPUs (AMD EPYC).", "Our DFT code, r²SCAN single point, 2 runs (4 atoms): 3 s (120 k-points) and 7 s (490 k-points) on 4 vCPUs (Intel Xeon 6975P-C).", "Our DFT code, r²SCAN single point with band energies, 3 runs (4 atoms, 120 k-points): from 3 s (bands at 20 k-points) to 8 s (bands at 151 k-points) on 4 vCPUs, summing to 15 s.", "Our DFT code, HSE06 single point with band energies (4 atoms, 120 k-points, bands at 5 k-points): 32 s on 16 vCPUs (AMD EPYC).", "Our DFT code, r²SCAN single point with band energies (4 atoms, 315 k-points, bands at 4 k-points): 5 s on 4 vCPUs (AMD EPYC).", "Our DFT code, r²SCAN DFPT Γ-point phonons, permittivity and Born charges with their ground state (4 atoms, 180 k-points, further k-points of its own for the field's response): 30 s on 4 vCPUs (Intel Xeon 6975P-C).", "pydefect, finite-size charge corrections, 16 runs: 2 to 4 s each on 4 vCPUs, summing to 46 s.", "Its runs, timed or not, include those on the perfect crystal, and the semilocal search for the defect's structures."]}}